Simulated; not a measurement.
{"formula": "Pd4Pt", "space_group": "R-3m", "property": "orbital make-up of the electronic states", "method": {"name": "r²SCAN, with Löwdin's projections of the states", "program": "our DFT code", "known_error": "In our tests on 61 crystals, our DFT code and VASP agreed within 0.05 eV on a centre and 1 point on a share nine times in ten, but another choice of orbitals often changes a share by 10 to 60% of itself, and typically moves a centre by 0.1 eV, or by 0.3 for an early metal's d and 0.7 for a metal's p."}, "notes": ["Our DFT code projects the states on free atoms' orbitals, made orthogonal by Löwdin's method, and our own script averages over energy, so counts and shares are approximate.", "A shell's centre is the mean energy of the middle 80% of its filled states, over all its element's atoms, and its marks are the means around their 10% and 90% points. Its count includes its share of the bonds, so a formally empty shell has one too.", "Energies are from the Fermi level, and states are counted down to −12 eV. A shell may have gaps between its marks, so its centre is a mean and needn't be a level. Weight in a distant band can pull a mark far out, and the centre too.", "Densities of states are of both spins, and are converged to about 5%, except beside narrow peaks and in dips. Those at the Fermi level are averaged over about 0.1 eV, so beside a steep edge they take in its tail.", "The rest of the states lies in shells that aren't named, such as most elements' outer s, or in no orbital, as between the atoms. Most metals' empty p shells aren't projected on, so their neighbours' counts and shares take in part of that weight.", "These states are calculated without spin–orbit coupling, which would split Pt 5d."], "caution": "The crystal's structure or ground state is in some doubt; see the notes after the results.", "structure": {"cell": {"a": 2.764, "c": 34.023}, "sites": [["Pd", "6c", 0, 0, 0.1999], ["Pd", "6c", 0, 0, 0.4005], ["Pt", "3a", 0, 0, 0]], "relaxed_in": "r²SCAN", "starting_structure": "a calculated one from the Alexandria database"}, "values": {"filled_shells": {"Pd 4d": {"electrons_per_atom": 9.2, "centre_eV": -2.62, "lower_mark_eV": -4.8, "upper_mark_eV": -0.5}, "Pt 5d": {"electrons_per_atom": 8.9, "centre_eV": -3.24, "lower_mark_eV": -5.6, "upper_mark_eV": -0.6}}, "states_at_the_fermi_level_per_eV_per_atom": 1.5, "mean_states_per_eV_per_atom_in_ranges_from_the_fermi_level": {"−1.5 to 0 eV": 1.69, "−0.3 to 0 eV": 1.57, "0 to 0.3 eV": 1.19, "0 to 1.5 eV": 0.5}, "shares_at_the_fermi_level_percent": {"Pd 4d": 77, "Pt 5d": 19, "the rest": 5}, "states_at_the_fermi_level_per_eV_per_atom_of_its_element": {"Pd 4d": 1.43, "Pt 5d": 1.4}}, "ground_state": {"method": "r²SCAN", "program": "our DFT code", "energy_above_hull_meV_per_atom": 7, "magnetic_order": "ferromagnetic"}, "notes_on_the_results": {"notes": ["Within 1.5 eV of the Fermi level the density of states, per eV and atom and averaged over about 0.1 eV, is highest (2.06) at −0.45 eV. Within 1.5 eV of the Fermi level it is lowest (0.23) at +0.85 eV.", "The remaining notes are on the crystal's structure and ground state.", "DFT often gives a metal weak moments that the real one lacks, so this one's may not be real."]}, "run_times": {"this_property": ["Our DFT code, r²SCAN single point with density of states (5 atoms, 15×15×15 k-mesh, 27×27×27 k-mesh for the density of states, spin-polarised): 81 s on 16 vCPUs (AMD EPYC)."]}}